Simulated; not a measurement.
{"formula": "YbAgSn", "space_group": "P-6m2", "property": "Bader charges", "method": {"name": "r²SCAN, with Bader's analysis of the density", "program": "our DFT code", "known_error": "In our tests on over 100 crystals, our DFT code's and VASP's mean charges of an element differed by 0.01 e in the median, and by about 0.3 e at most, in perchlorates, where our DFT code's match a calculation with all the electrons."}, "notes": ["Sites are numbered by element in the order of the structure's list, and are given only where an element's atoms differ by 0.05 e or more.", "A Bader charge is not an oxidation state: in a salt it's usually smaller, and in an alloy it also counts how the atoms share the space.", "Our own script averages the atoms' charges, and gives any maximum of the density on a bond between two like atoms of a non-metal or metalloid to those atoms.", "Electrons between the atoms, as in an electride, count as an atom's unless the density has a maximum there.", "The values leave out spin–orbit coupling.", "The remaining notes are on the crystal's structure and ground state.", "r²SCAN binds trivalent Yb too weakly, by about 0.6 eV for each Yb atom beyond its usual error, and divalent YbCl₂ by 0.4, in our tests against measurement. It also puts Yb's filled 4f levels too high, which narrows the gap of a compound of divalent Yb or closes it."], "caution": "The crystal's structure or ground state is in some doubt; see the notes after the results.", "values": {"mean_charges_e": {"Yb": 1.38, "Ag": -0.67, "Sn": -0.71}, "charges_of_unlike_sites_e": {"Sn1": -0.75, "Sn2": -0.69}, "mean_basin_volumes_Å3": {"Yb": 17.4, "Ag": 24.6, "Sn": 29.3}}, "structure": {"cell": {"a": 4.782, "c": 10.808}, "sites": [["Yb", "1a", 0, 0, 0], ["Yb", "2g", 0, 0, 0.3327], ["Ag", "1d", "1/3", "2/3", 0.5], ["Ag", "2i", "2/3", "1/3", 0.1937], ["Sn", "1f", "2/3", "1/3", 0.5], ["Sn", "2h", "1/3", "2/3", 0.1476]], "relaxed_in": "r²SCAN", "starting_structure": "a measured one from the Crystallography Open Database"}, "ground_state": {"method": "r²SCAN", "program": "our DFT code", "energy_above_hull_meV_per_atom": 0, "magnetic_order": "none"}, "notes_on_the_results": {"notes": ["The remaining notes are on the crystal's structure and ground state.", "Spin–orbit coupling takes the ground state's density of states at the Fermi level from 0.82 to 5.26 per eV per atom. So large a change may come from a sharp peak, and is then unreliable."]}, "run_times": {"this_property": ["Our DFT code, r²SCAN single point with Bader charges (9 atoms, 605 k-points): 69 s on 4 vCPUs (AMD EPYC)."]}}